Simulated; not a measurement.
{"formula": "Li3Pu2TiS6", "space_group": "C2/m", "property": "band gap", "method": {"name": "HSE06, without phonons or spin–orbit coupling", "program": "dft", "known_error": "We have no test on such magnets, and in our tests on four magnetic dioxides of actinides HSE06 missed the measured gap by 0.3 eV on average."}, "notes": ["The least direct gap is taken within one spin.", "HSE06 can hold up moments and open a false gap in a compound that is really a metal, as many with one d electron or a mixed valence are.", "HSE06 with spin–orbit coupling isn't set up here for magnets.", "Spin–orbit coupling, which is left out, splits a partly filled f shell, and may change this gap markedly.", "Coordinates of k are in the reciprocal axes of the conventional cell.", "The remaining notes are on the crystal's structure and ground state.", "A partly filled 5f shell has several states in r²SCAN, and a calculation can end in one that is up to 0.1 eV per atom above the lowest, with another gap and another ranking of the magnetic orders.", "r²SCAN puts the filled 5f levels of plutonium too high and the empty ones too low, so the real gap may be much wider than r²SCAN's.", "r²SCAN can choose the wrong magnetic order, or give one to a crystal that really has none."], "caution": "The crystal's structure or ground state is in some doubt; see the notes after the results.", "structure": {"cell": {"a": 6.654, "b": 11.736, "c": 6.498, "beta": 109.24}, "sites": [["Li", "2a", 0, 0, 0], ["Li", "4g", 0, 0.3534, 0], ["Pu", "4h", 0, 0.1674, 0.5], ["Ti", "2d", 0, 0.5, 0.5], ["S", "4i", 0.2646, 0, 0.7423], ["S", "8j", 0.2301, 0.3475, 0.7454]], "relaxed_in": "r²SCAN", "starting_structure": "a calculated one from the Alexandria database"}, "values": {"band_gap_eV": 1.37, "gap_type": "indirect", "valence_top_at": "Γ", "conduction_bottom_at": "zone-boundary point k = (0, 1, 0)", "least_direct_gap_eV": 1.66, "least_direct_gap_at": "zone-boundary point k = (0, 1, 0)", "band_gap_with_spin_orbit_eV": null}, "ground_state": {"method": "r²SCAN", "program": "dft", "energy_above_hull_meV_per_atom": 38, "band_gap_eV": 0.16, "magnetic_order": "ferromagnetic", "kind_of_order_is_decided_in_this_method": false}, "notes_on_the_results": {"notes": ["Both edges belong to the majority spin.", "The remaining notes are on the crystal's structure and ground state.", "The ground state's moments on plutonium are the spins alone, without the orbital moments that spin–orbit coupling brings. The real moments on plutonium, and their order, may be quite different, or they may vanish.", "The magnetic order is undecided, since an order that lay near or below parallel spins in rougher runs has no final run on this structure.", "A distortion to a lower symmetry strains the crystal by up to 1.2% and shifts atoms by up to 0.07 Å, which is averaged out in the structure that is given.", "A further run with spin–orbit coupling ended with markedly other moments than the ground state's, which may or may not be the coupling's doing."]}, "run_times": {"this_property": ["HSE06 single point with band energies, 2 runs (12 atoms, 36 k-points, bands at 7 k-points, spin-polarised): 8.7 to 12 min each on 16 vCPUs (AMD EPYC).", "PBEsol+U single point, 2 runs (12 atoms, 18 k-points, spin-polarised): 13 to 49 s each on 4 vCPUs (Intel Xeon).", "PBEsol+U search for the lowest filling of the orbitals (12 atoms, 18 k-points, spin-polarised, light settings): 2.2 min on 4 vCPUs (Intel Xeon).", "Together these used 5.8 vCPU-hours."]}}